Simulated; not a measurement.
{"defect": "interstitial H", "place": "0.3 Å into the GaN from interface 2, the N face, (000-1), of GaN under Al₂SiO₅", "stack": "Al₂SiO₅ on GaN(0001)", "series": ["interstitial H in a stack of Al₂SiO₅ on GaN(0001), by its depth at interface 2, the N face, (000-1), of GaN under Al₂SiO₅"], "model": "The clean cell has 275 atoms and is 11.5 × 11.5 Å in the plane. It repeats 13 Å of GaN and 11 Å of amorphous Al₂SiO₅, with no vacuum. The cell is a periodic stack of 13 Å of GaN(0001), at its own r²SCAN lattice in the plane, and 11 Å of amorphous Al₂SiO₅, of about 2.8 g/cm³. The channel's two faces have 14 Ga–O, 7 N–Al, 5 N–Si, 3 N–H and 1 Ga–H bonds. The film has just enough oxygen to close every shell. The learned potentials NEP89 and PET-MAD melted the film and cooled it over about 110 ps, with restraints that kept the faces' chosen bonds, the layers and a small dipole, and kept it from crystallising. It was chosen from several such quenches for a clean gap and a weak field in the channel, in r²SCAN. r²SCAN made and undid 12 defects in it, to let it settle, and relaxed its atoms and its period. A real interface has many local structures, and this is only one model.", "method": "Plane-wave PAW DFT in our DFT code, with waves that fade out about a cutoff of 510 eV and end at 561, the one k-point (¼, ¼, ¼) and 0.01 eV of Gaussian smearing. The meta-GGA r²SCAN and the screened hybrid HSE06 each relaxed all the atoms, at a fixed lattice. The learned potential PET-MAD, which knows no charge, relaxed 70 starts near this site and proposed 24 forms. Rough neutral single points, and then the relaxed states' orbitals, suggested which charges could be stable with the Fermi level between about -0.9 and 4.8 eV on HSE06's scale below. No charge past ±4 was tried, nor past ±2 in a cell that differs from the clean one only by an O atom or an added H. r²SCAN relaxed the likeliest forms, and some that were built by rule, with the charge +1, 0 or −1. In each charge that it held, it also relaxed any new form among the lowest two that another learned potential found from those forms and 32 or more distortions. That search had two rounds, whose starts and forms are counted together, repeats included. The second had more and other distortions, and handed up to twice as many forms to r²SCAN. HSE06 relaxed the lowest of them and further starts, with the charge +1, 0 or −1. Each charge's lowest state was then solved again, in every functional, with a free spin and a search for lower electronic states. A charge counts only if it stays at the defect. Its periodic images are removed by this study's own solution of Komsa and Pasquarello's model, with a Gaussian charge and a fitted dipole between layers of calculated permittivity, lined up at the far atoms. As a check, HSE06 relaxed each state again in a cell of twice the area, without that search. A layer's band edges are calculated apart, in the same functional on a k-mesh, and lined up by the potential at its inner atoms. They are the bulk material's, and lack a thin layer's confinement, though a monolayer's are those of the lone sheet. A crystal's have r²SCAN's shift from spin–orbit coupling, which nothing else has, and a glass's lie in the tails of its bands. No energy has vibrations or temperature.", "known_errors": "Against 10 measured levels of dangling bonds at Si and SiC under SiO₂, HSE06 was 0.58 eV off on average (28% of the gap). That failed our check, as it did no better between like cases than predicting no change. On Si its +1/0 levels were on average 0.31 eV too low (28%), and its 0/−1 levels 0.13 eV too high (12%). On SiC those of a C adatom over a second-layer C, which may not be the measured centre, were 2.01 eV too high (62%). On the hollow site, which was tried afterwards, its +1/0 level was 0.43 eV too low (13%), and its 0/−1 level 0.92 eV too high (28%). Against 46 measured levels of main-group defects in bulk crystals, placed in the middle of such stacks' channels, HSE06 gave a value for 43, and was 0.13 eV off on average (7% of the gap). That missed our marks, but beat predicting no change between like cases. Against 24 measured levels of transition metals placed likewise, HSE06 was 0.18 eV off on average (13% of the gap). That passed our check. Against 9 measured levels in insulators, which are less surely assigned, HSE06 gave a value for 7, and was 0.54 eV off on average (8% of the insulator's calculated gap), mostly too low. That missed our marks, but beat predicting no change between like cases. Against 36 measured valence offsets at insulators, HSE06 was 0.73 eV off on average (36% of their size), mostly too low. That missed our marks, but beat predicting no change between like cases. HSE06's isotropic hyperfine couplings were a median of 22% from 9 measured ones. That missed our marks, but beat predicting no change between like cases. A 4×4 k-mesh moved r²SCAN's formation energies of seven defects by up to 0.03 eV (about 1%) in a stack on Si that is 12 Å wide, and a Si vacancy's by 0.18 eV (about 5%) in one of 11 Å. The search for forms had one round unless the method says two, and it can miss a lower one, above all in a glass. After one round, a harder search put some charge over 0.1 eV lower in r²SCAN in 18 of 70 random defects, by 0.55 eV on average (19% of those formation energies) and up to 1.3. After two, a third round did so in 8 of 50 others, by 0.47 eV on average (23% of those formation energies) and up to 1.0. A state with fewer than two unpaired electrons had our DFT code's light search for lower electronic states, and its standard one lowered none of 180 such states. In 139 defects, VASP's r²SCAN levels on the same structures differed by 0.02 eV on average (0.8% of the first layer's HSE06 gap).", "notes": ["In HSE06's charge 0 the H is no atom or hydride, but still a proton on an anion, and each electron beyond charge +1 lies on the stack's own atoms beside it.", "At a level outside the gap of GaN, one of the two charges would in time give its carrier to those bands. It stays at the defect here, since this thin cell's gap is wider or its own atoms hold it."], "conventions": "Edges, levels and orbitals count from each functional's own valence edge of GaN, where that layer comes nearest to the defect. A formation energy has the Fermi level there, and exchanges atoms with H₂ molecules. Atoms keep their numbers in the clean stack. The near atoms' places count from the defect's centre, with z across the layers. Each is at its periodic image nearest that, so a bond may cross the cell's edge. An IAO charge is an atom's charge in our DFT code's intrinsic atomic orbitals. A distortion includes any shift of whole layers against each other, which so small a cell can exaggerate.", "band_edges_eV": {"HSE06": {"GaN": {"valence": 0.0, "conduction": 3.21}, "amorphous Al₂SiO₅": {"valence": -0.95, "conduction": 4.77}}, "HISS": {"GaN": {"valence": 0.0, "conduction": 4.06}, "amorphous Al₂SiO₅": {"valence": -1.19, "conduction": 5.57}}, "TASK": {"GaN": {"valence": 0.0, "conduction": 3.11}, "amorphous Al₂SiO₅": {"valence": -0.77, "conduction": 5.75}}, "r²SCAN": {"GaN": {"valence": 0.0, "conduction": 2.36}, "amorphous Al₂SiO₅": {"valence": -0.71, "conduction": 3.91}}, "G₀W₀ from HSE06, in the bulk crystal, on HSE06's scale, with no like correction to the defect's levels": {"known_error": "G₀W₀'s edges aren't shown to be better than the hybrids'. It has no vertex terms or vibrations, its gap of Si is 1.41 eV, or 26% over the 1.12 measured at room temperature, and a start from r²SCAN made seven crystals' gaps 6 to 15% narrower.", "GaN": {"valence": -0.8, "conduction": 3.11}}}, "lowest held charges as the Fermi level rises through the gap of GaN": {"HSE06": ["+1", "−1"], "HISS": ["+1", "−1"], "TASK": ["+1", "−1"], "r²SCAN": ["+1"]}, "charge_transition_levels": [{"charges": "+1/0", "eV": {"HSE06": 3.78, "HISS": 4.01, "TASK": 3.61, "r²SCAN": 3.13}, "against GaN": {"over the conduction edge": ["HSE06", "TASK", "r²SCAN"], "in the gap": ["HISS"]}, "in_HSE06": {"both_charges_can_be_the_lowest": false, "mass_weighted_distortion_angstrom_root_u": 9.7, "note": "The two charges differ in their bonds, so the distortion and any relaxation energy include that rebonding, which may have a barrier.", "from the edges of GaN, eV": {"over_valence": 3.78, "under_conduction": -0.57}, "from the edges of amorphous Al₂SiO₅, eV": {"over_valence": 4.73, "under_conduction": 0.99}, "at the fixed atoms of charge 0": {"vertical_level_eV": 1.52, "relaxation_energy_eV": 2.26}, "eV in a cell of twice the area": 3.74}}, {"charges": "+1/−1", "eV": {"HSE06": 3.09, "HISS": 3.4, "TASK": 2.66, "r²SCAN": 2.46}, "against GaN": {"in the gap": ["HSE06", "HISS", "TASK"], "over the conduction edge": ["r²SCAN"]}, "in_HSE06": {"both_charges_can_be_the_lowest": true, "mass_weighted_distortion_angstrom_root_u": 8.4, "note": "The two charges differ in their bonds, so the distortion and any relaxation energy include that rebonding, which may have a barrier.", "from the edges of GaN, eV": {"over_valence": 3.09, "under_conduction": 0.12}, "from the edges of amorphous Al₂SiO₅, eV": {"over_valence": 4.04, "under_conduction": 1.68}, "eV in a cell of twice the area": 3.11}}, {"charges": "0/−1", "eV": {"HSE06": 2.4, "HISS": 2.79, "TASK": 1.71, "r²SCAN": 1.8}, "against GaN": {"in the gap": ["HSE06", "HISS", "TASK", "r²SCAN"]}, "in_HSE06": {"both_charges_can_be_the_lowest": false, "mass_weighted_distortion_angstrom_root_u": 6.8, "note": "The two charges differ in their bonds, so the distortion and any relaxation energy include that rebonding, which may have a barrier.", "from the edges of GaN, eV": {"over_valence": 2.4, "under_conduction": 0.81}, "from the edges of amorphous Al₂SiO₅, eV": {"over_valence": 3.35, "under_conduction": 2.36}, "at the fixed atoms of charge −1": {"vertical_level_eV": 0.99, "relaxation_energy_eV": 1.41}, "eV in a cell of twice the area": 2.47}}], "U = E(q+1) + E(q−1) − 2E(q), in eV, by q": {"0": {"HSE06": -1.38, "HISS": -1.22, "TASK": -1.91, "r²SCAN": -1.33}}, "charge_states": [{"charge": "+1", "formation_energy_eV": {"HSE06": -2.05, "HISS": -2.49}, "in_HSE06": {"net_spin_moment_mu_B": 0, "atoms": [{"atom": "H276", "bonds_angstrom": {"N9": 1.013}, "iao_charge": 0.28}, {"atom": "N9", "bonds_angstrom": {"H276": 1.013, "Ga27": 1.927, "Ga23": 1.942, "Ga22": 1.961}, "bond_angles_degrees": [88.7, 109.0, 112.6, 113.4, 114.6, 115.7], "iao_charge": -0.81, "iao_charge_in_the_clean_stack": -0.9}, {"atom": "Al220", "bonds_angstrom": {"O273": 1.794, "O236": 1.812, "O204": 1.822, "O186": 1.823, "O242": 1.943}, "iao_charge": 1.3, "iao_charge_in_the_clean_stack": 1.25}], "new_bonds_angstrom": {"N9–H276": 1.01, "Al220–O236": 1.81}, "broken_bonds_angstrom": {"N9–Al220": 2.85}, "largest_move_of_a_host_atom_angstrom": {"within 5 Å": 0.62, "beyond": 0.14}, "included_correction_for_periodic_images_eV": 0.12, "near_atoms_angstrom": {"N4": [0.13, -0.08, 0.48], "Si269": [0.17, -0.28], "Ga19": [-1.1, 1.15, 1.35], "Ga22": [1.92, 0.35, 1.22], "Ga18": [-0.28, -1.88, 1.31], "O273": [1.85, 0.01, -1.41], "O239": [-1.83, -0.56, -1.41], "O210": [0.13, -1.91, -1.59], "O204": [0.83, 2.39, -1.45], "Si262": [-2.76, 0.72, -1.01], "N14": [-2.88, 0.67, 0.74], "O268": [-1.88, 2.02, -1.41], "N5": [-0.68, 2.96, 0.74], "Si221": [-0.6, 2.97, -1.03], "N13": [-1.99, -2.44, 0.63], "Al231": [-1.73, -2.4, -1.3], "H276": [2.19, 2.49, -0.09], "N9": [2.38, 2.22, 0.86], "Al220": [2.42, 1.63, -1.93], "Ga23": [1.03, 3.48, 1.46], "O242": [4.16, 0.83, -1.62], "O236": [2.77, 1.66, -3.7], "O186": [3.17, 3.29, -1.84], "Ga27": [4.2, 2.69, 1.28]}}, "change of HSE06's formation energy in a cell of twice the area, eV": 0.0, "higher_forms_without_the_electronic_search": {"r²SCAN": [{"eV_higher": 0.39, "net_spin_moment_mu_B": 0, "new_bonds_angstrom": {"N4–H276": 1.01, "O217–Al222": 2.14, "O219–Al232": 2.15, "Al231–O256": 2.16}, "broken_bonds_angstrom": {"N4–Si269": 3.07, "Al174–O211": 2.54, "Al178–O241": 2.76, "O219–Al222": 2.84}}, {"eV_higher": 0.95, "net_spin_moment_mu_B": 0, "new_bonds_angstrom": {"N4–H276": 1.01, "Ga22–H276": 1.91}, "broken_bonds_angstrom": {"N4–Ga22": 2.82}}]}}, {"charge": "0", "formation_energy_eV": {"HSE06": 1.73, "HISS": 1.51, "r²SCAN": 1.73}, "in_HSE06": {"net_spin_moment_mu_B": 1, "atoms": [{"atom": "H276", "bonds_angstrom": {"N4": 1.052}, "iao_charge": 0.21}, {"atom": "Si269", "bonds_angstrom": {"O180": 1.553, "O210": 1.658, "O273": 1.661}, "bond_angles_degrees": [101.8, 111.2, 111.7], "iao_charge": 1.42, "iao_charge_in_the_clean_stack": 1.7}, {"atom": "N4", "bonds_angstrom": {"H276": 1.052, "Ga19": 1.907, "Ga18": 1.925, "Ga22": 1.932}, "bond_angles_degrees": [93.3, 105.2, 106.2, 115.8, 116.0, 116.4], "iao_charge": -0.82, "iao_charge_in_the_clean_stack": -0.87}, {"atom": "Al178", "bonds_angstrom": {"O218": 1.77, "O219": 1.77, "O216": 1.832, "O185": 1.906}, "bond_angles_degrees": [90.2, 93.6, 103.4, 115.2, 119.4, 136.8], "iao_charge": 1.38, "iao_charge_in_the_clean_stack": 1.35}, {"atom": "O241", "bonds_angstrom": {"Si209": 1.632, "Al176": 1.736}, "bond_angles_degrees": [119.1], "iao_charge": -0.92, "iao_charge_in_the_clean_stack": -0.88}, {"atom": "O219", "bonds_angstrom": {"Al261": 1.696, "Al178": 1.77, "Al232": 2.268}, "bond_angles_degrees": [85.0, 129.9, 144.8], "iao_charge": -0.92, "iao_charge_in_the_clean_stack": -0.91}, {"atom": "Al222", "bonds_angstrom": {"O263": 1.759, "O248": 1.777, "O267": 1.826, "O216": 1.883, "O217": 2.208}, "iao_charge": 1.36, "iao_charge_in_the_clean_stack": 1.36}], "new_bonds_angstrom": {"N4–H276": 1.05, "O217–Al222": 2.21, "O219–Al232": 2.27}, "broken_bonds_angstrom": {"N4–Si269": 2.88, "Al178–O241": 2.71, "O219–Al222": 2.76}, "largest_move_of_a_host_atom_angstrom": {"within 5 Å": 0.53, "beyond": 0.43}, "hirshfeld_spins": {"Si269": 0.42, "N4": 0.12, "H276": 0.08, "O239": 0.07}, "hyperfine_couplings_MHz": [{"atom": "Si269", "isotope": "Si-29", "isotropic": -1051.3, "principal_values": [-1161.2, -996.8, -995.9]}, {"atom": "H276", "isotope": "H-1", "isotropic": -40.3, "principal_values": [-81.6, -80.4, 41.1]}, {"atom": "O239", "isotope": "O-17", "isotropic": -51.2, "principal_values": [-73.1, -40.3, -40.2]}, {"atom": "O273", "isotope": "O-17", "isotropic": -52.0, "principal_values": [-69.4, -43.4, -43.1]}], "localised_orbitals": [{"eV": 2.13, "spin": "up", "filling": 1.0, "share_on_the_near_atoms": 0.88, "largest_shares": {"Si269": 0.31, "H276": 0.2, "N4": 0.1, "O239": 0.09}}], "included_correction_for_periodic_images_eV": 0.0, "near_atoms_angstrom": {"H276": [0.0, 0.0, 0.0], "N4": [0.14, -0.12, 1.04], "Si269": [0.2, -0.21, -1.84], "Ga19": [-1.17, 1.19, 1.48], "O273": [1.8, 0.05, -1.45], "Ga22": [1.98, 0.38, 1.35], "Ga18": [-0.32, -1.94, 1.44], "O210": [0.06, -1.85, -1.64], "O239": [-2.1, -0.61, -1.56], "O204": [0.68, 2.39, -1.59], "N14": [-2.89, 0.66, 0.75], "Si262": [-2.84, 0.7, -1.02], "N5": [-0.72, 2.93, 0.73], "O268": [-2.01, 2.03, -1.43], "Si221": [-0.71, 2.94, -1.06], "N13": [-2.0, -2.42, 0.66], "Al231": [-1.8, -2.35, -1.32], "O180": [-0.09, 0.22, -3.31], "Al176": [0.34, 0.74, -4.85], "Si209": [3.19, 0.34, -4.42], "O241": [1.9, 0.22, -5.41], "O218": [-0.67, -0.5, -5.7], "O216": [1.71, -2.82, -5.32], "Al178": [0.35, -1.89, -6.11], "Al261": [-2.2, -3.37, -5.01], "O219": [-0.74, -3.27, -5.87], "O263": [0.66, -5.55, -5.54], "Al222": [1.73, -4.4, -6.34], "O185": [0.7, -1.27, -7.88], "Al232": [-1.0, -5.5, -6.19], "O248": [3.3, -5.19, -6.06], "O267": [2.04, -3.38, -7.82], "O217": [0.89, 5.83, -8.13]}}, "change of HSE06's formation energy in a cell of twice the area, eV": -0.04, "higher_forms_without_the_electronic_search": {"HSE06": [{"eV_higher": 0.07, "net_spin_moment_mu_B": 1, "new_bonds_angstrom": {"N4–H276": 1.02, "O190–Si269": 1.99, "O217–Al222": 2.06, "O219–Al232": 2.24}, "broken_bonds_angstrom": {"N4–Si269": 3.65, "Al177–O190": 2.84, "Al178–O241": 3.12, "O219–Al222": 2.81, "O239–Si269": 3.47}}], "r²SCAN": [{"eV_higher": 0.13, "net_spin_moment_mu_B": 1, "new_bonds_angstrom": {"N4–H276": 1.02, "O190–Si269": 2.02, "O217–Al222": 2.07}, "broken_bonds_angstrom": {"N4–Si269": 3.64, "Al177–O190": 2.82, "Al178–O241": 3.09, "O219–Al222": 2.78, "O239–Si269": 3.45}}]}}, {"charge": "−1", "formation_energy_eV": {"HSE06": 4.13, "HISS": 4.3, "r²SCAN": 3.53}, "in_HSE06": {"net_spin_moment_mu_B": 0, "atoms": [{"atom": "H276", "bonds_angstrom": {"Si269": 1.422}, "iao_charge": -0.2}, {"atom": "N4", "bonds_angstrom": {"Ga18": 1.845, "Ga19": 1.845, "Ga22": 1.853}, "bond_angles_degrees": [118.9, 119.2, 121.1], "iao_charge": -0.95, "iao_charge_in_the_clean_stack": -0.87}, {"atom": "Si269", "bonds_angstrom": {"H276": 1.422, "O180": 1.562, "O273": 1.638, "O210": 1.641}, "bond_angles_degrees": [103.4, 104.9, 109.6, 109.8, 111.9, 116.4], "iao_charge": 1.6, "iao_charge_in_the_clean_stack": 1.7}, {"atom": "O239", "bonds_angstrom": {"Si262": 1.594, "Al231": 1.765}, "bond_angles_degrees": [145.7], "iao_charge": -0.93, "iao_charge_in_the_clean_stack": -0.89}], "new_bonds_angstrom": {"Si269–H276": 1.42}, "broken_bonds_angstrom": {"N4–Si269": 3.0, "O239–Si269": 2.5}, "largest_move_of_a_host_atom_angstrom": {"within 5 Å": 0.82, "beyond": 0.21}, "localised_orbitals": [{"eV": 1.23, "spin": "both", "filling": 1.0, "share_on_the_near_atoms": 0.7, "largest_shares": {"N4": 0.54}}], "included_correction_for_periodic_images_eV": 0.1, "near_atoms_angstrom": {"H276": [-0.47, 0.59, -0.7], "N4": [0.2, -0.17, 1.32], "Si269": [0.23, -0.17, -1.68], "Ga19": [-1.11, 1.12, 1.42], "O273": [1.81, 0.08, -1.35], "O210": [0.05, -1.79, -1.45], "Ga22": [1.98, 0.34, 1.37], "Ga18": [-0.28, -1.94, 1.46], "O239": [-2.22, -0.67, -1.61], "O204": [0.71, 2.46, -1.61], "N14": [-2.87, 0.65, 0.72], "N5": [-0.71, 2.91, 0.71], "Si262": [-2.85, 0.69, -1.06], "O180": [-0.06, 0.18, -3.17], "Al231": [-1.78, -2.33, -1.23], "Si221": [-0.71, 2.94, -1.08], "N13": [-1.99, -2.44, 0.69], "O268": [-2.03, 2.05, -1.47]}}, "change of HSE06's formation energy in a cell of twice the area, eV": 0.03, "higher_forms_without_the_electronic_search": {"HSE06": [{"eV_higher": 0.07, "net_spin_moment_mu_B": 0, "new_bonds_angstrom": {"Al181–H276": 1.73, "Al184–O233": 2.07, "Al220–H276": 1.61, "Al229–O264": 1.99, "O242–Al243": 1.87}, "broken_bonds_angstrom": {"Al178–O241": 2.72, "O193–Al246": 2.66, "Al220–O242": 3.34, "Al223–O233": 3.49, "Al243–O260": 3.4}}], "r²SCAN": [{"eV_higher": 0.15, "net_spin_moment_mu_B": 0, "new_bonds_angstrom": {"Al181–H276": 1.72, "Al184–O233": 2.07, "Al220–H276": 1.61, "Al229–O264": 1.99, "O242–Al243": 1.87}, "broken_bonds_angstrom": {"Al178–O241": 2.66, "O193–Al246": 2.62, "Al220–O242": 3.35, "Al223–O233": 3.49, "Al243–O260": 3.34}}, {"eV_higher": 0.25, "net_spin_moment_mu_B": 0, "new_bonds_angstrom": {"Al231–H276": 1.92, "Si269–H276": 1.48}, "broken_bonds_angstrom": {"N4–Si269": 3.08, "O210–Al231": 3.53, "O239–Si269": 2.99}}, {"eV_higher": 0.7, "net_spin_moment_mu_B": 0, "new_bonds_angstrom": {"Ga19–H276": 1.74, "Ga22–H276": 1.85, "Ga23–H276": 1.84}}, {"eV_higher": 0.97, "net_spin_moment_mu_B": 0, "new_bonds_angstrom": {"O204–Si269": 1.82, "Si221–H276": 1.55}}, {"eV_higher": 1.01, "net_spin_moment_mu_B": 0, "new_bonds_angstrom": {"N4–H276": 1.02}, "broken_bonds_angstrom": {"N4–Si269": 3.44, "O239–Si269": 3.38}}]}}], "agreement_of_the_functionals": {"formation_energies_of_one_sign": "3 of 3"}, "run_times": ["r²SCAN relaxation in our DFT code, 28 runs (275 to 276 atoms): 107 to 988 s each on 16 vCPUs (AMD EPYC, AMD EPYC 9755, Intel Xeon, Intel Xeon 6975P-C, Intel Xeon Platinum 8488C).", "search of the defect's forms with the learned potential PET-MAD, 2 runs (276 atoms): 446 to 465 s each on 16 vCPUs (AMD EPYC).", "r²SCAN single point with a search for lower states in our DFT code, 4 runs (275 to 276 atoms): 134 to 537 s each on 16 vCPUs (AMD EPYC, Intel Xeon Platinum 8488C).", "r²SCAN rough single points on the proposed forms in our DFT code, 3 runs (276 atoms): 101 to 150 s each on 16 vCPUs (AMD EPYC, Intel Xeon).", "relaxations with a learned potential, and not DFT, 6 runs (276 atoms): 8 to 14 s each on one shared H100.", "HSE06 relaxation in our DFT code, 4 runs (275 to 276 atoms): 408 to 1,046 s each on 16 vCPUs (AMD EPYC, Intel Xeon, Intel Xeon Platinum 8375C).", "HSE06 single point with a search for lower states in our DFT code (275 atoms): 43 s on one H200.", "HSE06 relaxation in our DFT code, 2 runs (276 atoms): 691 to 878 s each on 32 vCPUs (AMD EPYC).", "HSE06 single point with a search for lower states in our DFT code, 3 runs (276 atoms): 741 to 1,178 s each on 32 vCPUs (AMD EPYC, Intel Xeon).", "HISS single point with a search for lower states in our DFT code, 4 runs (275 to 276 atoms): 54 to 75 s each on one H100.", "TASK single point with a search for lower states in our DFT code, 3 runs (276 atoms): 13 to 18 s each on one H100.", "TASK single point with a search for lower states in our DFT code (275 atoms): 131 s on 16 vCPUs (AMD EPYC).", "HSE06 single point with a search for lower states in our DFT code, 2 runs (276 atoms): 41 to 43 s each on one H100.", "r²SCAN relaxation in our DFT code (275 atoms): 13 s on one H100.", "HSE06 relaxation in our DFT code (550 atoms): 34 s on one H200.", "HSE06 relaxation in our DFT code, 3 runs (551 atoms): 48 to 104 s each on one H100."]}